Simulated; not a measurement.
{"formula": "Sr3GeTe4", "space_group": "Pmn2_1", "property": "relaxed structure and formation energy", "method": {"name": "r²SCAN+rVV10", "program": "dft"}, "notes": ["A learned potential took the relaxation's first steps, and DFT finished it. No distortion of lower symmetry was looked for, except any that an order of spins or orbitals brings, so the crystal may be unstable against one.", "The values with spin–orbit coupling rest on a further run, with no atom moved. All the others leave it out.", "The hull is built from a list of measured and predicted phases of these elements, in the same method. Most of those were relaxed by a learned potential and then loosely by DFT, which in a few left the potential's cell as it was.", "A label such as Sr1 counts that element's sites, in the structure's order.", "The formation energy is relative to fcc Sr (ferromagnetic in r²SCAN+rVV10, unlike the real metal; the moments lower that metal by about 8 meV per Sr atom), diamond Ge and trigonal Te.", "Our list of phases has no other structure of this formula, so none was compared.", "The gap in r²SCAN+rVV10 is typically 20 to 30% too narrow, by our tests.", "With spin–orbit coupling a gap in r²SCAN+rVV10 is usually too narrow, so it needn't be nearer the real one than the gap without."], "values": {"formation_energy_eV_per_atom": -1.491, "energy_above_hull_meV_per_atom": 57, "cohesive_energy_eV_per_atom": 3.98, "band_gap_eV": 1.84, "gap_is_direct": false, "least_direct_gap_eV": 2.02, "density_g_per_cm3": 4.92, "volume_Å3_per_atom": 35.68, "magnetic_order": "none", "formation_energy_with_spin_orbit_eV_per_atom": -1.483, "band_gap_with_spin_orbit_eV": 1.64, "least_direct_gap_with_spin_orbit_eV": 1.97, "dimensions_of_bonding": 3, "is_polar": true, "nearest_neighbours_Å": {"Ge–Te": 2.78, "Sr–Te": 3.28}, "neighbours": {"Sr1": "6 Te (2 at 3.29, 2 at 3.33 and 2 at 3.40 Å) [SrTe₆ octahedron, angles 81 to 99°]", "Sr2": "6 Te (2 at 3.28, 2 at 3.30 and 2 at 3.31 Å) [SrTe₆ octahedron, angles 83 to 93°]", "Ge": "4 Te (2 at 2.78 and 2 at 3.17 Å, the nearest two 100° apart) [GeTe₄, with angles of 94, 95, 100 and 166°]", "Te1": "1 Ge at 2.78 Å and 4 Sr (2 at 3.28, 1 at 3.29 and 1 at 3.33 Å)", "Te2": "1 Ge at 2.78 Å and 4 Sr (2 at 3.28, 1 at 3.29 and 1 at 3.33 Å)", "Te3": "1 Ge at 3.17 Å and 5 Sr (2 at 3.30, 2 at 3.31 and 1 at 3.40 Å)"}, "lowest_mixture_of_other_formulas": [{"formula": "SrTe", "space_group": "Fm-3m", "share_of_atoms": 0.75, "formation_energy_eV_per_atom": -2.04, "structure_is_from": "the Materials Project"}, {"formula": "GeTe", "space_group": "R-3m", "share_of_atoms": 0.25, "formation_energy_eV_per_atom": -0.069, "structure_is_from": "Alexandria"}], "energy_above_that_mixture_meV_per_atom": 57}, "structure": {"cell": {"a": 13.083, "b": 6.605, "c": 6.606}, "sites": [["Sr", "2a", 0, 0.2464, 0], ["Sr", "4b", 0.25, 0.2482, 0.4972], ["Ge", "2a", 0, 0.7878, 0.5395], ["Te", "2a", 0, 0.2075, 0.5031], ["Te", "2a", 0, 0.7496, 0.9589], ["Te", "4b", 0.2405, 0.7488, 0.498]], "relaxed_in": "r²SCAN+rVV10", "before_relaxation": {"source": "a calculated one from the Alexandria database", "space_group": "Pmn2_1", "cell": {"a": 13.184, "b": 6.67, "c": 6.671}, "sites": [["Sr", "2a", 0, 0.2454, 0], ["Sr", "4b", 0.2499, 0.248, 0.4991], ["Ge", "2a", 0, 0.7876, 0.5405], ["Te", "2a", 0, 0.2084, 0.5038], ["Te", "2a", 0, 0.7494, 0.9607], ["Te", "4b", 0.2405, 0.7487, 0.5001]]}}, "notes_on_the_results": {"notes": ["Through its 6 Te, Sr1 shares edges with 8 Sr and 1 Ge, and corners with 4 Sr (Sr–Te–Sr 171°) and 4 Ge. Through its 6 Te, Sr2 shares edges with 8 Sr and 2 Ge, and corners with 6 Sr (Sr–Te–Sr 170 to 176°) and 2 Ge. Through its 4 Te, Ge shares edges with 5 Sr, and corners with 8 Sr.", "No moments survive from a start with parallel spins.", "The band gap is indirect, from a point near k = (0.33, 0, 0) to the zone-boundary point k = (0, 0.5, 0.5). The least direct gap lies at the zone-boundary point k = (0, 0.5, 0.5). Here k is in the reciprocal axes of the conventional cell."], "on_the_method": {"known_error": "On compounds with a large volume per atom in our tests, it missed measured formation enthalpies by 0.06 eV per atom and volumes by 1.7% on average. Its competing phases and elements may have used any of our builds. Put on one zero, their energies agreed within 0.13 meV per atom in nine of ten, but about one magnetic run in fifty ended in another state."}}, "run_times": {"relaxation_and_ground_state": ["The learned potential PET-MAD, first guess at the structure, which DFT may not use (16 atoms): 10 s on 4 vCPUs (AMD EPYC).", "r²SCAN+rVV10 single point, 2 runs (16 atoms, 18 k-points): 21 s and 35 s (spin-polarised) on 4 vCPUs (AMD EPYC).", "r²SCAN+rVV10 relaxation, 2 runs (16 atoms): 16 s (18 k-points, 6 steps) and 19 s (64 k-points, 2 steps) on 16 vCPUs (AMD EPYC).", "r²SCAN+rVV10 single point with band energies, 2 runs (16 atoms, 18 k-points): 14 s (bands at 16 k-points) and 28 s (bands at 48 k-points) on 16 vCPUs (AMD EPYC).", "r²SCAN+rVV10 single point with band energies (16 atoms, 18 k-points, bands at 7 k-points): 31 s on 4 vCPUs (AMD EPYC).", "r²SCAN+rVV10+SOC single point with band energies, 2 runs (16 atoms, 18 k-points): 27 s (with a search for the band edges over many further k-points) and 41 s (bands at 14 k-points) on 16 vCPUs (AMD EPYC).", "Together these used 45 vCPU-minutes."]}}